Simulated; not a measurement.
{"material": "amorphous SiO₂/largely crystalline HfO₂ with an oxide layer of 50% Dy and 50% Ta", "family": "dipole layers between amorphous silica and largely crystalline hafnia", "design": {"dopant": "Ta", "codopant": "Dy", "share": 50}, "added_cations_1e14_per_cm2": {"Dy": 3.63, "Ta": 3.63}, "method": "Learned potentials made this structure. NEP89 quenched the two films, and PET-MAD relaxed them, and then, with every mass set to 25 u, melted the middle of the stack at 5000 K, held it at 3200 K for 4.5 ps, cooled it to 1400 K in 9 ps and then to 100 K, and relaxed it. r²SCAN in our DFT code at 500 eV (PAW, Γ point, dipole correction) then relaxed it for up to 12 steps, towards 0.12 eV/Å. Atoms tagged 0 stayed where the potentials put them, and those tagged 2 moved as one body. The undoped stacks' and crystalline oxides' values were calculated beforehand in our DFT code, with the same PAW files. A threshold shift is the vacuum step of a blank, which is the same stack with a layer of HfO₂, less this stack's. The learned potential is poor for open 4f shells, so it melted Y in place of Dy, and only the DFT relaxation tells the two apart. There Dy is trivalent, with its 4f electrons held in the core, so their levels are left out of the gap.", "check_against_measurements": "This method missed its check: for six elements, differences between mean shifts were 0.32 V off, where 0.25 was allowed and predicting no change gives 0.44. That supports a large change's direction, and not its size. The other quantities are unchecked. Measured with Dy alone, in other stacks: about −0.25 V from a 1 nm cap, of which an unknown share reached the interface (Van Elshocht et al., Journal of Vacuum Science and Technology B 27, 209, 2009).", "limits": "There is no silicon channel, gate metal or fixed charge, and the layer was put at the interface by hand. The potentials have no explicit long-range electrostatics. PET-MAD's energies favour large dipoles more than r²SCAN's do, so it probably exaggerates differences between layers. The slab's free faces can set its gap. The melt's height is fixed by an assumed volume for each oxide, which the added thickness mostly repeats.", "note": "This is one small glass. Its step scatters from glass to glass by 0.6 to 1.2 V, depending on the layer, so only the mean of many is a prediction. A state's shares are as our DFT code divides it among the atoms, and another division would give other shares.", "caution": "Some of these results are doubtful; see the notes after them.", "zero_of_the_shifts": "The blank only adds HfO₂ to HfO₂, which should shift nothing, yet its vacuum step lies 0.26 ± 0.05 V from that of the stack with no layer, for an unknown cause. So the zero of these shifts is unsure by about that much, and those from the blank were mostly more negative than the measured ones. This layer's mean shift is negative from the blank and positive from the stack with no layer, so the calculation doesn't show which way it moves a threshold.", "threshold_shift_of_all_cells_V": {"mean": -0.116, "standard_error": 0.074, "cells": 128, "mean_from_the_stack_with_no_layer": 0.149}, "r2SCAN": {"vacuum_step_hafnia_less_silica_eV": -1.191, "slab_gap_eV": 4.048, "highest_filled_state_shares": {"Si": 0.0, "O": 0.95, "Hf": 0.04, "Dy": 0.01, "Ta": 0.0}, "lowest_empty_state_shares": {"Si": 0.01, "O": 0.37, "Hf": 0.06, "Dy": 0.02, "Ta": 0.54}, "threshold_shift_V": -0.425, "largest_force_left_eV_per_angstrom": 0.29, "dopants": {"Dy": {"effective_coordination_number": 5.21, "oxygen_bond_angstrom": 2.251, "share_of_its_oxygens_on_Si": 0.24, "share_of_its_oxygens_on_Hf": 0.53}, "Ta": {"effective_coordination_number": 5.14, "oxygen_bond_angstrom": 1.955, "share_of_its_oxygens_on_Si": 0.15, "share_of_its_oxygens_on_Hf": 0.6}}, "Si_O_Si_bridges": 45, "oxygens_on_one_Si": 6, "O_O_bonds": 0}, "structure_from_the_learned_potentials": {"cell_angstrom": [10.5, 10.5, 29.0], "elements": "Si O Si O O O O O O Si O O O O Si Si O Si O Si O O O O Si O Si Si O O Si O O Si Si Si O O O Si O Si O O O Si Si Si Si O O O O O O O O O O O Si Si O O Si O O Si O O O O Hf O O O O O O O O O O O Hf Hf Hf O Hf O O O O O Hf Hf O O Hf O Hf O O O Hf O O O O Hf Hf O O Hf O O O O Hf Hf O O Hf Hf O O Hf O O Hf O O O Hf Hf O O O Hf O Hf O Hf O O O O Dy Ta O O O Dy O O O O O Ta Ta Dy O Ta Dy O O O O", "tags": "111010101100101011100001100001100000100110101101111001101110001000011100111121222112111212221112212122221211222122212111211211122111122112212222111111111111111111111111", "positions_angstrom": [[5.296, 9.136, 11.595], [10.112, 1.189, 9.939], [2.397, 8.615, 11.508], [9.895, 1.526, 5.993], [6.199, 2.599, 12.666], [2.95, 8.216, 5.271], [3.897, 8.504, 12.182], [3.954, 6.67, 8.696], [8.462, 1.488, 11.907], [8.545, 1.471, 10.289], [7.539, 0.433, 5.224], [5.524, 9.154, 5.196], [6.032, 9.396, 18.732], [8.316, 4.594, 7.636], [7.429, 7.716, 13.402], [4.426, 3.384, 8.519], [3.586, 2.004, 12.373], [7.316, 4.188, 8.86], [1.861, 2.344, 10.349], [0.412, 2.685, 6.536], [1.203, 8.597, 7.182], [1.874, 0.763, 8.16], [1.94, 2.366, 6.12], [9.882, 5.811, 10.943], [8.364, 5.433, 11.37], [10.326, 4.081, 5.971], [7.068, 9.426, 5.666], [8.041, 10.284, 8.266], [0.317, 2.795, 8.165], [5.333, 8.689, 10.0], [3.075, 2.981, 11.198], [9.375, 7.399, 7.216], [2.1, 6.208, 6.765], [9.219, 7.242, 5.599], [4.06, 9.236, 5.926], [2.875, 1.327, 6.97], [2.528, 4.273, 12.081], [3.12, 4.274, 8.19], [8.546, 5.795, 5.274], [7.812, 2.687, 12.791], [6.596, 8.689, 12.424], [1.636, 7.568, 5.992], [7.436, 5.319, 10.03], [5.764, 4.244, 8.166], [7.827, 2.826, 9.672], [5.04, 1.459, 12.853], [8.265, 1.59, 6.102], [4.088, 8.3, 8.996], [0.56, 6.712, 10.318], [4.32, 3.176, 10.148], [7.781, 0.073, 9.826], [0.289, 7.352, 5.066], [3.415, 0.221, 5.927], [1.551, 7.196, 11.512], [2.779, 8.826, 9.877], [9.588, 9.929, 7.93], [8.39, 4.046, 12.184], [5.311, 0.239, 11.82], [8.778, 8.276, 14.131], [7.849, 1.303, 7.68], [10.303, 8.498, 7.98], [2.657, 5.803, 8.24], [1.422, 5.846, 9.272], [7.112, 9.356, 7.298], [8.732, 4.411, 6.093], [4.313, 8.902, 7.477], [8.168, 8.371, 5.065], [0.945, 1.714, 9.181], [1.46, 9.605, 12.363], [10.442, 7.994, 9.516], [4.19, 2.051, 7.616], [7.878, 3.098, 5.6], [0.703, 9.928, 18.714], [0.453, 3.995, 16.625], [0.806, 5.904, 20.214], [7.974, 8.551, 19.902], [0.762, 4.258, 23.934], [2.656, 3.565, 18.223], [4.264, 4.258, 23.934], [0.763, 9.507, 23.935], [9.515, 1.849, 21.925], [4.239, 0.696, 20.043], [0.578, 3.151, 19.625], [7.764, 9.506, 23.934], [4.115, 9.914, 18.343], [4.287, 4.758, 18.498], [6.146, 7.671, 19.9], [4.265, 9.506, 23.934], [2.498, 7.308, 19.794], [6.014, 9.824, 22.115], [6.012, 1.851, 21.925], [9.515, 9.823, 22.114], [2.257, 0.761, 18.169], [9.525, 0.578, 18.385], [0.936, 4.723, 18.416], [2.513, 8.356, 23.505], [4.26, 7.066, 23.872], [2.42, 6.19, 14.706], [9.515, 3.107, 23.507], [9.578, 5.84, 18.195], [4.264, 5.691, 22.404], [7.766, 4.257, 23.935], [7.766, 7.065, 23.875], [4.265, 1.817, 23.882], [9.525, 7.264, 19.786], [2.514, 4.576, 22.116], [4.171, 8.417, 19.921], [9.668, 8.618, 18.019], [9.515, 4.571, 22.112], [6.014, 3.106, 23.508], [9.515, 8.356, 23.506], [7.752, 0.781, 20.405], [0.764, 7.065, 23.879], [4.266, 0.444, 22.409], [2.508, 7.102, 21.921], [4.038, 5.859, 20.214], [0.765, 1.816, 23.88], [0.144, 4.072, 14.092], [7.654, 4.803, 18.313], [2.515, 7.744, 16.121], [2.516, 1.854, 21.927], [4.501, 8.21, 16.743], [9.415, 1.926, 19.879], [2.514, 3.108, 23.509], [0.792, 0.699, 20.315], [2.409, 6.166, 18.032], [2.589, 2.106, 19.723], [6.015, 4.574, 22.117], [6.015, 7.1, 21.923], [6.139, 2.131, 19.765], [7.813, 5.985, 20.189], [6.857, 1.131, 18.198], [4.606, 0.822, 17.002], [7.765, 0.441, 22.407], [0.764, 5.693, 22.405], [2.312, 8.725, 18.058], [4.351, 3.198, 19.98], [7.764, 1.815, 23.877], [0.766, 0.444, 22.408], [7.87, 10.487, 16.256], [7.766, 5.691, 22.405], [9.517, 7.099, 21.923], [6.014, 8.356, 23.505], [2.515, 9.828, 22.118], [0.562, 7.925, 15.696], [8.528, 3.071, 16.893], [6.376, 7.208, 14.56], [6.586, 1.756, 16.158], [5.883, 6.847, 16.372], [5.996, 6.25, 18.452], [7.937, 3.3, 19.745], [2.78, 3.278, 14.859], [2.988, 1.176, 15.656], [4.624, 5.471, 16.49], [7.812, 6.488, 12.426], [2.428, 9.576, 15.252], [5.973, 3.598, 18.09], [8.237, 2.512, 14.356], [1.965, 4.557, 13.912], [7.829, 9.879, 18.009], [0.377, 9.59, 14.236], [7.508, 5.625, 16.432], [9.878, 2.896, 15.541], [9.107, 7.225, 16.248], [0.746, 8.465, 20.1], [0.332, 1.274, 15.33], [7.321, 8.129, 17.082], [4.962, 1.183, 14.442]]}, "structure_after_r2SCAN": {"cell_angstrom": [10.5, 10.5, 29.0], "elements": "Si O Si O O O O O O Si O O O O Si Si O Si O Si O O O O Si O Si Si O O Si O O Si Si Si O O O Si O Si O O O Si Si Si Si O O O O O O O O O O O Si Si O O Si O O Si O O O O Hf O O O O O O O O O O O Hf Hf Hf O Hf O O O O O Hf Hf O O Hf O Hf O O O Hf O O O O Hf Hf O O Hf O O O O Hf Hf O O Hf Hf O O Hf O O Hf O O O Hf Hf O O O Hf O Hf O Hf O O O O Dy Ta O O O Dy O O O O O Ta Ta Dy O Ta Dy O O O O", "tags": "111010101100101011100001100001100000100110101101111001101110001000011100111121222112111212221112212122221211222122212111211211122111122112212222111111111111111111111111", "positions_angstrom": [[5.301, 9.248, 11.455], [10.107, 1.192, 9.928], [2.41, 8.69, 11.378], [9.895, 1.526, 5.993], [6.16, 2.632, 12.613], [2.95, 8.216, 5.271], [3.903, 8.655, 12.084], [3.954, 6.67, 8.696], [8.491, 1.707, 11.862], [8.548, 1.514, 10.254], [7.539, 0.433, 5.224], [5.524, 9.154, 5.196], [6.201, 9.266, 18.184], [8.316, 4.594, 7.636], [7.521, 7.874, 13.065], [4.426, 3.384, 8.519], [3.543, 1.952, 12.277], [7.299, 4.187, 8.817], [1.856, 2.354, 10.303], [0.412, 2.685, 6.536], [1.203, 8.597, 7.182], [1.874, 0.763, 8.16], [1.94, 2.366, 6.12], [9.948, 5.712, 10.888], [8.364, 5.574, 11.204], [10.326, 4.081, 5.971], [7.068, 9.426, 5.666], [8.041, 10.284, 8.266], [0.317, 2.795, 8.165], [5.385, 8.636, 9.932], [3.066, 2.986, 11.137], [9.375, 7.399, 7.216], [2.1, 6.208, 6.765], [9.219, 7.242, 5.599], [4.06, 9.236, 5.926], [2.875, 1.327, 6.97], [2.562, 4.28, 11.982], [3.12, 4.274, 8.19], [8.546, 5.795, 5.274], [7.757, 2.879, 12.705], [6.566, 8.997, 12.421], [1.636, 7.568, 5.992], [7.43, 5.358, 9.911], [5.764, 4.244, 8.166], [7.8, 2.85, 9.65], [5.037, 1.432, 12.599], [8.265, 1.59, 6.102], [4.117, 8.281, 8.959], [0.574, 6.711, 10.303], [4.347, 3.159, 10.132], [7.795, 0.096, 9.832], [0.289, 7.352, 5.066], [3.415, 0.221, 5.927], [1.572, 7.267, 11.457], [2.804, 8.852, 9.769], [9.588, 9.929, 7.93], [8.132, 4.37, 12.264], [5.303, 0.371, 11.406], [8.9, 8.308, 13.794], [7.849, 1.303, 7.68], [10.303, 8.498, 7.98], [2.657, 5.803, 8.24], [1.429, 5.857, 9.256], [7.112, 9.356, 7.298], [8.732, 4.411, 6.093], [4.313, 8.902, 7.477], [8.168, 8.371, 5.065], [0.94, 1.706, 9.166], [1.442, 9.744, 12.09], [10.426, 7.989, 9.515], [4.19, 2.051, 7.616], [7.878, 3.098, 5.6], [0.835, 9.708, 18.127], [0.724, 4.338, 15.721], [0.957, 5.674, 19.569], [8.134, 8.363, 19.342], [0.891, 4.022, 23.29], [2.723, 3.318, 17.549], [4.393, 4.023, 23.29], [0.892, 9.272, 23.29], [9.644, 1.613, 21.28], [4.311, 0.432, 19.499], [0.724, 2.952, 19.026], [7.892, 9.27, 23.289], [4.267, 9.678, 17.838], [4.404, 4.492, 17.853], [6.329, 7.468, 19.282], [4.394, 9.271, 23.29], [2.651, 7.051, 19.181], [6.143, 9.588, 21.47], [6.141, 1.615, 21.28], [9.644, 9.588, 21.469], [2.361, 0.543, 17.551], [9.681, 0.356, 17.749], [1.03, 4.531, 17.781], [2.642, 8.121, 22.861], [4.389, 6.831, 23.228], [2.55, 6.122, 14.28], [9.644, 2.871, 22.862], [9.718, 5.698, 17.631], [4.393, 5.456, 21.76], [7.895, 4.022, 23.29], [7.895, 6.83, 23.23], [4.394, 1.581, 23.237], [9.678, 7.094, 19.19], [2.642, 4.34, 21.472], [4.352, 8.145, 19.33], [9.792, 8.425, 17.438], [9.644, 4.335, 21.468], [6.143, 2.871, 22.863], [9.644, 8.12, 22.861], [7.915, 0.54, 19.761], [0.893, 6.829, 23.234], [4.394, 0.209, 21.764], [2.637, 6.867, 21.276], [4.122, 5.57, 19.579], [0.894, 1.58, 23.236], [0.17, 3.648, 13.477], [7.827, 4.593, 17.817], [2.634, 7.663, 15.588], [2.645, 1.618, 21.282], [4.659, 7.972, 16.194], [9.498, 1.778, 19.181], [2.643, 2.873, 22.865], [0.913, 0.495, 19.676], [2.54, 5.925, 17.422], [2.663, 1.892, 19.1], [6.144, 4.339, 21.472], [6.144, 6.864, 21.278], [6.262, 1.9, 19.15], [7.943, 5.805, 19.573], [7.14, 0.998, 17.61], [4.752, 0.696, 16.634], [7.894, 0.206, 21.763], [0.892, 5.458, 21.76], [2.474, 8.506, 17.544], [4.459, 2.932, 19.285], [7.893, 1.58, 23.232], [0.894, 0.208, 21.763], [7.927, 10.263, 15.661], [7.895, 5.455, 21.761], [9.646, 6.864, 21.278], [6.143, 8.121, 22.86], [2.644, 9.592, 21.473], [0.673, 7.823, 15.232], [9.217, 3.076, 16.88], [6.585, 7.025, 14.086], [6.561, 1.525, 15.653], [6.019, 6.577, 15.852], [6.08, 6.002, 17.886], [7.965, 3.109, 19.295], [2.966, 3.173, 14.608], [3.054, 1.081, 15.337], [4.797, 5.182, 15.882], [7.887, 6.956, 11.81], [2.488, 9.528, 14.84], [6.164, 3.358, 17.446], [8.238, 2.633, 14.268], [1.951, 4.415, 13.813], [7.994, 9.678, 17.423], [0.387, 9.587, 13.943], [7.669, 5.341, 15.906], [10.038, 2.844, 15.128], [9.245, 6.991, 15.714], [0.89, 8.244, 19.509], [0.468, 1.239, 15.028], [7.465, 7.854, 16.622], [5.012, 0.902, 14.114]]}, "notes_on_the_results": {"known_limit": "Where our DFT code holds a lanthanide's 4f shell in the core, it uses pslibrary's PAW files with an added f projector. That projector was set by agreement with VASP, so a repeat in VASP isn't wholly independent. "}, "run_times": ["melt and quench of 2 cells with the learned potential PET-MAD, 64 runs (168 atoms): 2,017 to 6,355 s each on 4 vCPUs (AMD EPYC, Intel Xeon).", "r²SCAN relaxation in our DFT code, 128 runs (168 atoms): 111 to 1,017 s each on 16 vCPUs (AMD EPYC, Intel Xeon).", "HSE06 single point in our DFT code, 4 runs (168 atoms): 610 to 1,222 s each on 16 vCPUs (AMD EPYC, Intel Xeon)."]}